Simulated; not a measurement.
{"formula": "ZnWN2", "space_group": "P6_3/mmc", "property": "point defect", "of": {"defect": "N vacancy"}, "method": {"name": "HSE06 supercell at one k-point, with the atoms held where r²SCAN left them after a search in PBEsol, and corrected for its size", "program": "VASP 6.6.1, with our DFT code for the band gap and the permittivities, our DFT code for the step to the valence-band top, and pydefect 0.10.1 for the correction", "known_error": "Seven anion vacancies' levels were 0.5 eV from measured ones on average. Any check of this hybrid's levels against measurement, here or in the notes, used r²SCAN's step from the supercell's highest filled level to the valence-band top. None was repeated with the hybrid's own step, which is used here. That step is calculated in our DFT code, and is taken to be the same in VASP."}, "notes": ["Charges from +3 to −3 were calculated, in a supercell of 96 atoms whose images lie 10.1 Å apart. There, at one mean-value k-point, away from Γ, VASP relaxed 15 defect structures with PBEsol, and then, with r²SCAN, the best at each charge that the defect held. A relaxation stops, often at its first step in the second functional, once it is predicted to gain under 4 meV more in the first or 8 meV in the second, and that gain is counted. One that runs out of steps may have up to 50 meV left. The size correction (after Kumagai and Oba) uses a static permittivity of 18 to 36 by axis.", "Each charge's spin was chosen at a k-point that splits degenerate levels, and in PBEsol unless another came close there, so a higher one may be the true one."], "caution": "Some of these results are doubtful; see the notes after them.", "values": {"host_band_gap_eV": 0.96, "stable_charges": [1, 0, -1, -2], "transition_levels": [{"charges": "+1/0", "above_valence_band_eV": 0.32, "below_conduction_band_eV": 0.64}, {"charges": "0/-1", "above_valence_band_eV": 0.45, "below_conduction_band_eV": 0.51}, {"charges": "-1/-2", "above_valence_band_eV": 0.91, "below_conduction_band_eV": 0.05}]}, "structure": {"cell": {"a": 2.904, "c": 10.768}, "sites": [["Zn", "2a", 0, 0, 0], ["W", "2c", "1/3", "2/3", 0.25], ["N", "4f", "1/3", "2/3", 0.6294]], "relaxed_in": "r²SCAN", "starting_structure": "a calculated one from the Open Quantum Materials Database"}, "ground_state": {"method": "r²SCAN", "program": "our DFT code", "energy_above_hull_meV_per_atom": 35, "magnetic_order": "none"}, "notes_on_the_results": {"notes": ["VASP then ran HSE06 on six of the defect's structures and on the perfect cell, with the atoms held. Those are the states that were stable in r²SCAN or might become so, and the hybrid hasn't tested any other charge. The valence-band top is the perfect cell's highest level, moved by HSE06's own step from its k-point to the true top, and the gap of 1.0 eV is HSE06's by our DFT code. These values leave out spin–orbit coupling, which hardly changes the ground state's gap. The step from the perfect cell's highest filled level to the valence-band top is 0.42 eV, by two HSE06 runs in our DFT code on r²SCAN's structures: the perfect supercell at its one k-point, and the crystal's own cell on a k-mesh. Having only one k-point shifts that level, usually downwards through the exact exchange, and counting the step from it cancels that error.", "As the Fermi level rises through the gap, the defect's charge goes from +1 to 0, then −1, then −2. (+1/0) lies 0.32 eV above the valence-band top and 0.64 eV below the conduction-band bottom. (0/−1) lies 0.45 eV above the valence-band top and 0.51 eV below the conduction-band bottom. (−1/−2) lies 0.91 eV above the valence-band top and 0.05 eV below the conduction-band bottom.", "Counting from the valence-band top, the study from r²SCAN's energies, in the same gap, has (+1/0) at 0.31 eV; (0/−1) at 0.47 eV; (−1/−2) at 0.86 eV.", "At a charge of +1, its 3 nearest W (at first 2.12 Å away) move by under 0.05 Å on average, and its 3 nearest Zn (at first 2.18 Å away) move about 0.1 Å inwards. At a charge of 0, with one unpaired electron and 71% of the atoms' spin on two W, its 3 nearest W (at first 2.12 Å away) move by under 0.05 Å on average, and its 3 nearest Zn (at first 2.18 Å away) move about 0.2 Å inwards. At a charge of −1, with two unpaired electrons and 73% of the atoms' spin on three W, its 3 nearest W (at first 2.12 Å away) move by under 0.05 Å on average, and its 3 nearest Zn (at first 2.18 Å away) move about 0.25 Å inwards. At a charge of −2, with one unpaired electron and 67% of the atoms' spin on two W, its 3 nearest W (at first 2.12 Å away) move by under 0.05 Å on average, and its 3 nearest Zn (at first 2.18 Å away) move about 0.35 Å inwards.", "That near the conduction-band bottom, and at so high a charge, (−1/−2) may not lie in the gap at all, given the error of the correction for the cell's size.", "The charge 0 is stable by only 0.07 eV, which is within this method's error, so it may not be stable at all.", "The remaining notes are on the crystal's structure and ground state.", "Another structure of this formula, one built by analogy with a form of ZnMoN₂, in space group P6_3mc, lies 24 meV per atom below the crystal.", "In r²SCAN, a gap as narrow as this crystal's is often half the real one, or less."]}, "run_times": {"this_property": ["Our DFT code, r²SCAN single point (8 atoms, 192 k-points): 8 s on 4 vCPUs (Intel Xeon Platinum 8375C).", "Our DFT code, HSE06 single point with band energies (8 atoms, 243 k-points, bands at 2 k-points): 37 s on 16 vCPUs (AMD EPYC).", "Our DFT code, HSE06 single point (8 atoms, 243 k-points): 33 s on 16 vCPUs (Intel Xeon).", "Our DFT code, r²SCAN single point with band energies (8 atoms, 300 k-points, bands at 4 k-points): 6 s on 4 vCPUs (AMD EPYC).", "Our DFT code, r²SCAN DFPT Γ-point phonons, permittivity and Born charges with their ground state (8 atoms, 243 k-points, further k-points of its own for the field's response): 15 s on 16 vCPUs (AMD EPYC).", "pydefect, finite-size charge corrections, 28 runs: 2 to 9 s each on 4 vCPUs, summing to 93 s.", "Our DFT code, HSE06 single point of the perfect supercell for the step to the valence-band top (96 atoms, 1 k-point): 21 s on 16 vCPUs (Intel Xeon).", "Our DFT code, HSE06 single point with band edges for the step to the valence-band top (8 atoms, 300 k-points): 9 s on 16 vCPUs (Intel Xeon).", "Its runs, timed or not, include those on the perfect crystal, and the semilocal search for the defect's structures."]}}